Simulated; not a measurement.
{"formula": "BaGeO3", "space_group": "C2/c", "property": "point defect", "of": {"defect": "Cl on O's site", "site": ["O", "8f", 0.2212, 0.4085, 0.3885]}, "method": {"name": "r²SCAN supercell at one k-point, searched from several starting structures in PBEsol, relaxed in VASP, given its energies by single points in our DFT code, corrected for its size, and set against HSE06's band edges", "program": "VASP 6.6.1 for the supercells' structures, with our DFT code for their energies, our DFT code for the band edges and the permittivity, and pydefect 0.10.1 for the correction", "known_error": "Twenty donors' levels were 0.15 eV from measured ones on average, but the seven deeper than 0.1 eV were 0.4 off and the worst 1.4; formation energies were 0.5 eV off for Schottky and Frenkel pairs, nearly all in halides, and a like calculation of neutral oxygen vacancies was 0.8 eV off. All those tests but the oxygen vacancies' had VASP's energies for the supercells, and not our DFT code's. The cells weren't relaxed again in our DFT code, which would usually change the energies only slightly. A capture's relaxation and emission peak are more sensitive to that."}, "notes": ["The remaining notes are on the crystal's structure and ground state.", "The gap in r²SCAN is typically 20 to 30% too narrow, by our tests."], "caution": "Some of these results are doubtful; see the notes after them.", "values": {"host_band_gap_eV": 5.42, "stable_charges": [1, -1], "transition_levels": [{"charges": "+1/-1", "above_valence_band_eV": 3.35, "below_conduction_band_eV": 2.07}], "formation_energy_with_fermi_level_at_valence_band_top_eV": {"+1": -1.56, "0": 2.13, "-1": 5.14}, "formation_energy_with_fermi_level_in_mid_gap_eV": 1.14, "growth_for_these_energies": {"favours_the_defect": "most", "chemical_potentials_from_elements_at_0_K_eV": {"Cl": -2.39, "O": -2.81}, "in_equilibrium_with": ["elemental Ge", "solid BaGe₄O₉ from the Materials Project", "solid BaCl₂ from the Materials Project"]}, "capture_of_a_carrier": {"charge_before": -1, "captures": "hole", "zero_phonon_line_eV": 3.01, "relaxation_energy_eV": 1.34, "mean_phonon_energy_meV": 45, "huang_rhys_factor": null, "classical_barrier_to_nonradiative_capture_eV": null, "emission_peak_if_radiative_eV": 1.67, "emission_width_at_300_K_eV": 0.69}}, "structure": {"cell": {"a": 13.221, "b": 7.651, "c": 11.681, "beta": 111.69}, "sites": [["Ba", "4c", 0.25, 0.25, 0], ["Ba", "8f", 0.0869, 0.2404, 0.4993], ["Ge", "4e", 0, 0.8319, 0.25], ["Ge", "8f", 0.1243, 0.4577, 0.2468], ["O", "4e", 0, 0.3635, 0.25], ["O", "8f", 0.0479, 0.069, 0.8919], ["O", "8f", 0.1093, 0.3078, 0.7484], ["O", "8f", 0.1253, 0.409, 0.1037], ["O", "8f", 0.2212, 0.4085, 0.3885]], "relaxed_in": "r²SCAN", "starting_structure": "a calculated one from the Alexandria database"}, "ground_state": {"method": "r²SCAN", "program": "our DFT code", "energy_above_hull_meV_per_atom": 0, "magnetic_order": "none"}, "notes_on_the_results": {"notes": ["Charges from +1 to −1 were calculated, in a supercell of 90 atoms whose images lie 11.7 Å apart. There, at one mean-value k-point, away from Γ, VASP relaxed 13 defect structures with PBEsol, and then, with r²SCAN, the best at each charge that the defect held. A relaxation stops, often at its first step in the second functional, once it is predicted to gain under 4 meV more in the first or 8 meV in the second, and that gain is counted. One that runs out of steps may have up to 50 meV left. The size correction (after Kumagai and Oba) uses a static permittivity of 7.2 to 8.8 by axis. Of three sites it is on the one that is lowest at a charge of +1, by 0.03 and 1.13 eV in PBEsol. Its other charges were started only there, and on another site its levels may differ. Of the five sites that O has, only three were calculated.", "Aligned by the mean electrostatic potential, HSE06's valence-band top lies 0.79 eV below r²SCAN's, and its conduction-band bottom 0.38 eV above r²SCAN's, whose gap is 4.25 eV with the supercell's settings. Unless it is said below, a deep level stays put while those edges move, so its depth changes by that edge's shift.", "The formation energies and levels are from single points in our DFT code with r²SCAN, at the same k-point, on the structures that VASP relaxed: the perfect cell's and the defect's at charges of +1, 0 and −1. The elements' energies are our DFT code's too, as the chemical potentials are. The structures, the spins, the orbitals that decide which states count and the relaxation that follows a capture are VASP's. So are r²SCAN's own gap and band edges above, and the energy by which the perfect crystal traps a carrier, which therefore compares only roughly with the energies here.", "The level (+1/−1) takes more than one electron at once (negative U), and there the charge 0 lies 0.34 eV higher.", "At a charge of +1, it has 1 Ge at 2.16 Å and 1 Ba at 2.91 Å, where O had 1 Ge at 1.72 Å and 1 Ba at 2.64 Å, and lies 0.3 Å off the site. At a charge of −1, it has 3 Ge at 2.90 to 2.97 Å, 8 O at 3.04 to 3.33 Å and 6 Ba at 3.42 to 3.82 Å, where O had 1 Ge at 1.72 Å, 2 Ba at 2.64 to 2.86 Å and 2 O at 2.79 to 3.09 Å, and lies 2.8 Å off the site.", "At a charge of −1 the defect can capture a hole from the valence-band top, which frees 3.01 eV. The atoms then move, by 4.9 amu^½ Å in mass-weighted distance, and give 1.34 eV to phonons, so the emission peaks at 1.67 eV. Of that relaxation, 0.35 eV is the correction for the cell's size, mostly for the ions' polarisation beyond it. The motion and its forces are only those within the cell. By the forces that set off that motion, the phonons' mean energy is 45 meV. That makes the band 0.58 eV wide at half its height in the cold, and 0.69 eV at 300 K. The classical barrier to capture and the Huang–Rhys factor are too sensitive to the small forces that were left on the initial structure to be given. Any error in HSE06's gap passes into these energies. This capture is at the level (0/−1), 3.01 eV above the valence-band top and 2.41 eV below the conduction-band bottom. That isn't among the levels above, since the state at a charge of 0 misses being stable by 0.34 eV where it comes nearest. In that state, with one unpaired electron and 59% of the atoms' spin on one Ge and one Cl, it has 3 Ge at 2.55 to 3.34 Å, 3 O at 2.92 to 3.08 Å and 3 Ba at 3.25 to 3.61 Å, where O had 1 Ge at 1.72 Å, 2 Ba at 2.64 to 2.86 Å and 1 O at 2.79 Å, and lies 2.3 Å off the site. Stiff modes rule the phonons' mean energy, so a Huang–Rhys factor made from it would be a lower bound. The hole is taken from its band's edge, though by this method it first traps itself in this crystal, by 0.85 eV, which would lower the zero-phonon line by as much. In our tests in GaN, this method's emission peaks were 0.15 to 0.9 eV too low.", "Cl₂ and O₂ are taken as no richer than at 1000 K and 1 bar, and all else is at 0 K. With the Fermi level less than 1.56 eV above the valence-band top, or less than 0.28 eV below the conduction-band bottom, its energy is below zero, so it would form until it had pushed the Fermi level back. The supercell's shape and volume were held, and the strain around this Cl reaches its images, so the formation energies may be too high or too low.", "At a charge of −1 it has moved so far that it is really an interstitial beside a vacancy. Only the nearest neighbours are listed, so longer bonds may be left out. HSE06 often makes so wide a gap too narrow, by a few tenths of an eV or, in the widest, by over 2 eV, so levels may lie further from one edge or both than is given, and one just inside the true gap may be missed. The edges' error also passes into the formation energies of charged states, and of those with a shallow or localised carrier."]}, "run_times": {"this_property": ["Our DFT code, r²SCAN single point (30 atoms, 18 k-points): 13 s on 4 vCPUs (AMD EPYC).", "Our DFT code, HSE06 single point with band energies (30 atoms, 15 k-points, bands at 1 k-point): 3.1 min on 16 vCPUs (AMD EPYC).", "Our DFT code, r²SCAN single point with band energies (30 atoms, 42 k-points, bands at 4 k-points): 9 s on 16 vCPUs (AMD EPYC).", "Our DFT code, r²SCAN DFPT Γ-point phonons, permittivity and Born charges with their ground state (30 atoms, 18 k-points, further k-points of its own for the field's response): 1.8 min on 16 vCPUs (AMD EPYC).", "pydefect, finite-size charge corrections, 13 runs: 2 to 3 s each on 4 vCPUs (AMD EPYC), summing to 31 s.", "Our DFT code, r²SCAN single point, 4 runs (90 atoms, 1 k-point): from 82 s to 4.2 min (spin-polarised) on 4 vCPUs (Intel Xeon), summing to 11 min.", "Its runs, timed or not, include those on the perfect crystal, and any on an element, but not those behind its hull of competing phases."]}}